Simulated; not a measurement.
{"step": "TiI4* → TiI3* + I*", "face": "TiSi(210)", "about": "Part of a network of reactions for the thermal atomic layer deposition of TiSi on itself. The slab was cut from the crystal at rev-vdW-DF2's lattice (a = 6.520, b = 3.632, c = 4.994 Å), and is 8.2 Å thick, with its lowest 56% of atoms held and Si outermost. In rev-vdW-DF2 it had the lowest surface energy of 38 endings of 9 low-index faces that aren't polar, each in its smallest cell, at chemical potentials midway between those of the film's equilibria with its two neighbouring solids. In rev-vdW-DF2's tests of this slab with Cl, CO and an adatom, a finer k-mesh than the energies' moved an energy of adsorption by up to 0.005 eV (0.3%), a wider cell (where the site was the same) by 0.006 eV (0.4%), and more held layers by 0.03 eV (1.6%), where the percentages are of those energies' mean size.", "method": "Plane-wave PAW DFT in our DFT code. rev-vdW-DF2 made the structures and vibrations, from starts that learned potentials proposed, and r²SCAN+rVV10, optB88-vdW and RPBE are single points on those structures. optB88-vdW is close kin to rev-vdW-DF2, so their agreement shows little, and RPBE has no dispersion, so it binds large fragments too weakly. A star marks what is adsorbed. Each fragment is alone in its cell on a clean face, where a film that grows is crowded and rough. Energies are electronic, with no zero-point energy unless they say so. The slab is Ti32Si32, with its lowest 36 atoms held, in a cell of 0.97 nm² by 25 Å, with a dipole correction. Its k-mesh is 2×2 shifted for structures and 3×3 shifted for energies, which are extrapolated from a Gaussian smearing of 0.2 eV. Each energy had a search for lower electronic states. rev-vdW-DF2's also tested for a magnet, and the other methods have spin only where it found one. Wavenumbers are with the slab held still, so by the reduced mass the stretch of a bond to one of its atoms is too low, by up to about half where that atom is much the lighter. Reactants and products are each at their lowest found, and apart, from runs that aren't among those timed here. For a metal complex that any cycle doses, a whole silane, H2, O2, O3 and N2O, that is only among the forms in which it lands from the gas. Free molecules and solids were relaxed in rev-vdW-DF2 too, in cells and meshes of their own, and each method has one cutoff for them and the slab. Atoms count as bonded within 1.22 times the sum of their covalent radii plus 0.1 Å, and hollows of different stacking aren't told apart.", "search": "The learned potential PET-MAD began 18 scans and 40 guesses with the bonds half made, and refined the lowest, which it also tried at 24 other places. Another learned potential climbed from 32 copies of the lowest tops. DFT tried 3 of the lowest paths, and a lower one may exist. Moves between sites and conformers are taken to be faster than the step. One calculator jumped between all these structures, which is the likely cause of any warning on its trajectory's energy.", "known_errors": ["Against 15 barriers of small molecules on Ru, Rh, Ir and NiAl, derived from measurements (three are those of functionals that match molecular beams, one of them RPBE), the mean absolute error was 0.41 eV (46% of the mean size) in rev-vdW-DF2, 0.50 (55%) in r²SCAN+rVV10, 0.35 (39%) in optB88-vdW and 0.16 (18%) in RPBE. On average rev-vdW-DF2 put the 7 from the gas 0.56 eV (77%) too low, the 5 splittings on the surface 0.29 eV (31%) too low and the 3 recombinations 0.28 eV (22%) too high. In rev-vdW-DF2, 29 differences between them of over 0.2 eV (0.87 on average) were 58% off, and 86% had the right sign. So rev-vdW-DF2 missed our pass mark (0.2 eV and 25%, with differences under 50% off and 85% right in sign). RPBE met it. Trends between faces are barely tested. No measured case had a halogen, a precursor or a large ligand, or was on Mo or a silicide.", "In all 26 whole reactions that were checked against tabulated enthalpies (of metal halides, carbonyls and RuO₄), all four methods put the way from the gaseous precursor to the film too far uphill, by a mean 1.6 to 1.9 eV a molecule (47% to 57% of the mean size). Their spread doesn't show this error, and how it's shared among the steps is unknown.", "A random 162 steps were searched again on PET-MAD alone, about three times as hard and from another seed. In rev-vdW-DF2 its top was over 0.1 eV lower (about 14% of a typical barrier) in 24, and that much higher in 11. Only 10 of the lower ones were converged saddles that lead to the products, and those were at most 0.5 eV lower.", "As a test of the program alone, VASP made r²SCAN+rVV10 single points on the same structures for 1099 steps of smaller fragments without spin. Its barriers differed from our DFT code's by a mean 0.004 eV (0.6% of their mean size), and by at most 0.03."], "outcome": "The top is a saddle that was converged on DFT's forces, with a negative curvature along its mode. DFT relaxations from its two sides gave the structures before and after it. Those could stop at 0.05 eV/Å, so either may be a shelf and no true minimum.", "top_above_the_reactants_eV": {"rev-vdW-DF2": 0.02, "r²SCAN+rVV10": 0.02, "optB88-vdW": 0.02, "RPBE": 0.02, "range": "0.00 eV, of values near zero (0.00 eV without RPBE)"}, "top_above_the_free_molecule_eV": {"rev-vdW-DF2": -3.1, "r²SCAN+rVV10": -3.05, "optB88-vdW": -3.0, "RPBE": -1.03, "range": "2.07 eV, 81% of their mean size (0.10 eV without RPBE)", "signs": "agree"}, "reaction_energy_eV": {"rev-vdW-DF2": -0.17, "r²SCAN+rVV10": -0.25, "optB88-vdW": -0.19, "RPBE": -0.34, "range": "0.17 eV, 72% of their mean size (0.08 eV without RPBE)", "signs": "agree"}, "rates": {"about": "By transition-state theory, at kT/h over the highest in free energy of the top and the two sides, with no tunnelling, diffusion or count of equivalent paths. Where two fragments meet, a constant is per site, and is to be multiplied by both coverages. The adsorbate's atoms vibrate harmonically on a rigid slab, with imaginary modes and those under 50 cm⁻¹ raised to that, which understates the entropy of what is loosely bound.", "°C": [200, 300, 400], "forward": {"rev-vdW-DF2_zero_point_change_to_the_top_eV": -0.01, "rev-vdW-DF2_prefactor_over_the_top_at_300_°C_per_s": "2.4e+12", "log10_rate_constant_per_s": {"rev-vdW-DF2": [12.2, 12.2, 12.3], "r²SCAN+rVV10": [12.2, 12.2, 12.3], "optB88-vdW": [12.2, 12.2, 12.3], "RPBE": [12.3, 12.3, 12.3], "range": [0.1, 0.1, 0.0], "range_without_RPBE": [0.0, 0.0, 0.0]}}, "backward": {"rev-vdW-DF2_zero_point_change_to_the_top_eV": -0.01, "rev-vdW-DF2_prefactor_over_the_top_at_300_°C_per_s": "1.3e+12", "log10_rate_constant_per_s": {"rev-vdW-DF2": [10.1, 10.5, 10.7], "r²SCAN+rVV10": [9.2, 9.7, 10.1], "optB88-vdW": [9.9, 10.3, 10.6], "RPBE": [8.3, 9.0, 9.5], "range": [1.8, 1.5, 1.2], "range_without_RPBE": [0.9, 0.8, 0.6]}}, "from_the_gas": {"about": "Of an ideal gas that is trapped at every collision, and then either leaves or takes this step, on 15 sites a nm².", "collisions_per_site_and_s_at_10_Pa": [3400.0, 3100.0, 2900.0], "log10_chance_per_collision": {"rev-vdW-DF2": [0.0, 0.0, 0.0], "r²SCAN+rVV10": [0.0, 0.0, 0.0], "optB88-vdW": [0.0, 0.0, 0.0], "RPBE": [0.0, 0.0, 0.0], "range": [0.0, 0.0, 0.0], "range_without_RPBE": [0.0, 0.0, 0.0]}}}, "in_rev-vdW-DF2": {"apart": {"TiI4*": "Ti to 2 Si and 3 Ti; I to 1 Ti (×3); I to 1 Si and 2 Ti", "TiI3*": "Ti to 2 Si and 3 Ti; I to 1 Ti (×2); I to 2 Ti", "I*": "I to 2 Ti"}, "along_the_path": {"before": {"eV_against_the_top_on_the_structures_mesh": -0.02, "parting_Ti1–I4_Å": 2.9, "bonded": "Ti to 2 Si and 3 Ti; I to 1 Ti (×3); I to 1 Si and 2 Ti"}, "top": {"eV_against_the_top_on_the_structures_mesh": 0.0, "parting_Ti1–I4_Å": 3.19, "bonded": "Ti to 2 Si and 3 Ti; I to 1 Ti (×2); I to 1 Si and 2 Ti; I to 2 Ti"}, "after": {"eV_against_the_top_on_the_structures_mesh": -0.29, "parting_Ti1–I4_Å": 4.64, "bonded": "Ti to 2 Si and 3 Ti; I to 1 Ti (×2); I to 2 Ti (×2)"}}, "at_the_top": {"bonds_to_the_slab_Å": {"Ti1–Si(s)": [2.48, 2.87], "Ti1–Ti(s)": [3.08, 3.19, 3.31], "I2–Ti(s)": [2.87], "I3–Ti(s)": [2.98, 3.26], "I3–Si(s)": [3.02], "I4–Ti(s)": [2.9, 3.37], "I5–Ti(s)": [2.83]}, "own_bonds_Å": {"Ti1–I2": 2.72, "Ti1–I3": 2.96, "Ti1–I4": 3.19, "Ti1–I5": 2.74}, "bader_charge_e": -0.74, "bader_charges_e": {"Ti1": 1.27, "I2": -0.51, "I3": -0.48, "I4": -0.5, "I5": -0.51}, "work_function_eV": {"clean": 4.59, "with_it": 4.67}, "d_band_centre_of_the_bonded_atoms_when_clean_eV": 1.03, "largest_move_of_a_slab_atom_Å": 0.23, "wavenumbers_cm-1": "34i 36 41 44 59 70 71 72 79 87 95 111 124 243 258", "structure_Å": "Ti1 0.00 0.00 1.57; I2 1.35 -2.16 2.54; I3 -2.77 -0.90 2.09; I4 2.81 1.41 2.09; I5 -0.86 2.41 2.54; Si(s) -0.22 0.08 -0.89; Ti(s) 2.07 1.20 -0.71; Ti(s) 1.46 -1.94 -0.32; Ti(s) -0.80 2.47 -0.29; Si(s) -1.07 -2.04 -0.14; Ti(s) -2.79 0.07 -0.73; Ti(s) -3.43 -2.99 -0.33; Ti(s) 5.17 1.41 -0.32"}}, "run_times": ["a search for a fragment's poses with the learned potential PET-MAD (69 atoms): 867 s on 16 vCPUs (Intel Xeon).", "a search for a step's saddles with the learned potential PET-MAD (69 atoms): 375 s on 16 vCPUs (AMD EPYC).", "rev-vdW-DF2 search for a saddle and its ends in our DFT code, with the learned potential PET-MAD choosing the steps (69 atoms): 674 s on 16 vCPUs (AMD EPYC).", "rev-vdW-DF2 relaxation of a slab in our DFT code (64 atoms): 52 s on 16 vCPUs (Intel Xeon).", "rev-vdW-DF2 single point on a slab in our DFT code, with a search for lower electronic states, 3 runs (64 to 69 atoms): 60 to 227 s each on 16 vCPUs (AMD EPYC, Intel Xeon).", "r²SCAN+rVV10 single point on a slab in our DFT code, with a search for lower electronic states, 2 runs (64 to 69 atoms): 208 to 346 s each on 16 vCPUs (Intel Xeon).", "optB88-vdW single point on a slab in our DFT code, with a search for lower electronic states, 2 runs (64 to 69 atoms): 70 to 72 s each on 16 vCPUs (Intel Xeon).", "RPBE single point on a slab in our DFT code, with a search for lower electronic states, 2 runs (64 to 69 atoms): 32 to 53 s each on 16 vCPUs (Intel Xeon).", "searches for saddles and their ends with a learned potential, and not DFT (69 atoms): 10 s on one shared H100.", "rev-vdW-DF2 force constants of an adsorbate by finite differences in our DFT code (69 atoms): 289 s on 16 vCPUs (AMD EPYC)."]}